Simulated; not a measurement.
{"formula": "Ba6N3Se", "space_group": "P2_1/m", "property": "plasma frequency and Fermi velocity", "method": {"name": "r²SCAN+rVV10", "program": "The DFT code and BoltzTraP2 26.3.1", "known_error": "In our tests on 28 metals, its plasma frequencies missed the measured ones by 13% in the median and were mostly too high, most of all in the magnets Fe and FeSn, at 1.7 and 2.6 times the measured."}, "notes": ["BoltzTraP2 interpolated the bands from 248 irreducible k-points. The sums over the Fermi surface are at 300 K, without spin–orbit coupling. The plasma frequency is Drude's, unscreened. All electrons are taken to have one mean free path λ, which isn't calculated. Correlations that make electrons heavier are left out.", "These are the figures of the magnetic order that is given, and can change much with that order."], "caution": "Some of these results are doubtful; see the notes after them.", "values": {"plasma_frequency_eV": 0.97, "rms_fermi_velocity_1e5_m_per_s": 3.4, "resistivity_times_mean_free_path_1e-16_ohm_m2": 182, "lowest_plasma_frequency_eV": 0.27, "highest_plasma_frequency_eV": 1.61, "resistivity_times_mean_free_path_along_best_axis_1e-16_ohm_m2": 68.1, "resistivity_times_mean_free_path_along_worst_axis_1e-16_ohm_m2": null, "spin_polarisation_of_current_percent": 27}, "structure": {"cell": {"a": 11.415, "b": 4.088, "c": 14.285, "beta": 107.14}, "sites": [["Ba", "2e", 0.0083, 0.25, 0.272], ["Ba", "2e", 0.1411, 0.25, 0.5512], ["Ba", "2e", 0.4566, 0.25, 0.2244], ["Ba", "2e", 0.6336, 0.25, 0.0722], ["Ba", "2e", 0.7086, 0.25, 0.6194], ["Ba", "2e", 0.8269, 0.25, 0.8991], ["N", "2e", 0.2276, 0.25, 0.2501], ["N", "2e", 0.5467, 0.25, 0.8907], ["N", "2e", 0.92, 0.25, 0.5765], ["Se", "2e", 0.1265, 0.25, 0.9098]], "relaxed_in": "r²SCAN+rVV10", "starting_structure": "a calculated one from the Alexandria database"}, "ground_state": {"method": "r²SCAN+rVV10", "program": "dft", "energy_above_hull_meV_per_atom": 32, "magnetic_order": "ferromagnetic", "kind_of_order_is_decided_in_this_method": false}, "notes_on_the_results": {"notes": ["The plasma frequency is 1.61 eV along b, 0.42 at 14° from a and 0.27 at 14° from the normal to the ab plane, with a root mean square of 0.97.", "The resistivity times λ is 68.1 × 10⁻¹⁶ Ω m² along b, 839 at 20° from a and 1700 at 20° from the normal to the ab plane, with a harmonic mean of 182. A product of over 999 isn't given as a value, since it is only rough, and the k-mesh's noise can make it far too low.", "The mean plasma frequency is 0.77 eV for the majority spin and 0.59 eV for the minority spin, which add in squares. In these sums the two spins have 0.06 and 0.04 states per eV and atom, with root-mean-square velocities of 3.47 and 3.30 × 10⁵ m/s. With one relaxation time, the current's spin polarisation is 27%, in favour of the majority spin.", "Its free electrons move almost only along one direction. Such a metal often opens a gap by a Peierls distortion, which needs a larger cell or less symmetry than the relaxation allows.", "The remaining notes are on the crystal's structure and ground state.", "The magnetic order is undecided, since no order with opposed spins was tried. DFT often gives a metal weak moments that the real one lacks, so this one's may not be real."]}, "run_times": {"this_property": ["r²SCAN+rVV10 single point with band energies, 5 runs (20 atoms, 144 k-points, spin-polarised): from 58 s (bands at 39 k-points) to 2.4 min (bands at 320 k-points) on 16 vCPUs (AMD EPYC), summing to 8.1 min.", "BoltzTraP2, band interpolation and Boltzmann transport, 3 runs (20 atoms, 8 bands): from 2 s (248 irreducible k-points) to 3 s (95 irreducible k-points) on 4 vCPUs (AMD EPYC), summing to 8 s.", "Together these used 2.2 vCPU-hours."]}}